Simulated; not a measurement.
{"formula": "Cu2HgGeS4", "space_group": "Pmn2_1", "property": "Seebeck coefficient against doping and temperature", "of": {"carriers": "holes"}, "method": {"name": "Boltzmann equation at a constant relaxation time, on HSE06's bands with spin–orbit coupling, as our own script fitted them to its levels and r²SCAN's", "program": "The DFT code and BoltzTraP2 26.3.1", "known_error": "In our tests on 16 doped crystals with gaps under 1 eV in r²SCAN, it missed 66 measured coefficients by 20 μV/K in the median, and nine in ten by under 70."}, "notes": ["BoltzTraP2 interpolated the bands from 120 k-points that symmetry leaves distinct, and misses further points near the edges by about 1 meV.", "Each mass is that of one parabolic band with as many holes and the same conductivity or Seebeck coefficient.", "The values without an axis are for grains of all orientations side by side.", "While one sign of carrier conducts, the coefficient depends on how the relaxation time changes with energy, and not on its length. The second set of values has scattering in proportion to the density of states, which in doped crystals missed measurements by more, nearly always falling short, and sometimes had the wrong sign.", "Doping only moves the Fermi level in the static crystal's bands, which is crude at 10²¹ per cm³. Phonon drag and polarons are left out, and whether the crystal can be so doped or so heated isn't calculated.", "The remaining notes are on the crystal's structure and ground state.", "The ground state's two gaps alone don't show whether spin–orbit coupling has inverted the bands.", "r²SCAN puts Cu's and Ag's filled d levels too high, so such a compound's gap is typically 0.6 to 1.1 eV too narrow, and can close."], "caution": "Some of these results are doubtful; see the notes after them.", "values": {"net_doping_per_cm3": [1e+18, 1e+19, 1e+20, 1e+21], "seebeck_coefficient_microvolt_per_K": {"300 K": [546, 351, 173, 66], "600 K": [658, 461, 270, 114], "900 K": [713, 522, 327, 150]}, "seebeck_coefficient_with_scattering_by_density_of_states_microvolt_per_K": {"300 K": [452, 263, 112, 32], "600 K": [574, 377, 192, 62], "900 K": [446, 440, 249, 89]}, "seebeck_coefficient_by_axis_microvolt_per_K": {"a": {"300 K": [531, 338, 168, 68], "600 K": [654, 457, 268, 115], "900 K": [713, 521, 326, 150]}, "b": {"300 K": [556, 359, 170, 52], "600 K": [646, 448, 255, 98], "900 K": [696, 504, 309, 134]}, "c": {"300 K": [557, 361, 184, 74], "600 K": [678, 481, 289, 126], "900 K": [730, 540, 344, 161]}}, "conductivity_over_relaxation_time_1e18_per_ohm_m_s": {"300 K": [0.026, 0.26, 2.6, 23], "600 K": [0.024, 0.24, 2.4, 22], "900 K": [0.023, 0.23, 2.2, 21]}, "conductivity_over_relaxation_time_by_axis_1e18_per_ohm_m_s": {"a": {"300 K": [0.034, 0.33, 3.1, 27], "600 K": [0.029, 0.29, 2.9, 26], "900 K": [0.027, 0.27, 2.6, 24]}, "b": {"300 K": [0.026, 0.26, 2.7, 20], "600 K": [0.024, 0.24, 2.3, 18], "900 K": [0.02, 0.2, 2.0, 17]}, "c": {"300 K": [0.019, 0.19, 2.0, 22], "600 K": [0.02, 0.2, 2.1, 22], "900 K": [0.021, 0.21, 2.1, 21]}}, "undoped_seebeck_coefficient_microvolt_per_K": {"900 K": -479}, "undoped_seebeck_coefficient_with_scattering_by_density_of_states_microvolt_per_K": {"900 K": -651}, "undoped_seebeck_coefficient_by_axis_microvolt_per_K": {"a": {"900 K": -455}, "b": {"900 K": -475}, "c": {"900 K": -508}}, "undoped_conductivity_over_relaxation_time_1e18_per_ohm_m_s": {"900 K": 0.0041}, "undoped_conductivity_over_relaxation_time_by_axis_1e18_per_ohm_m_s": {"a": {"900 K": 0.0044}, "b": {"900 K": 0.0037}, "c": {"900 K": 0.0044}}, "undoped_carriers_of_each_sign_per_cm3": {"900 K": 2.5e+16}, "fermi_level_below_the_valence_band_top_eV": {"300 K": [-0.09, -0.03, 0.05, 0.2], "600 K": [-0.25, -0.13, 0.0, 0.19], "900 K": [-0.44, -0.26, -0.07, 0.16]}, "conductivity_mass_in_electron_masses": {"300 K": [1.1, 1.1, 1.1, 1.2], "600 K": [1.2, 1.2, 1.2, 1.3], "900 K": [1.2, 1.2, 1.3, 1.4]}, "seebeck_mass_in_electron_masses": {"300 K": [1.5, 1.5, 1.6, 2.2], "600 K": [1.8, 1.8, 1.9, 2.1], "900 K": [1.9, 1.9, 2.0, 2.0]}, "highest_power_factor_over_relaxation_time_1e10_W_per_m_K2_s": {"300 K": 10, "600 K": 29, "900 K": 46}, "doping_at_that_power_factor_per_cm3": {"300 K": 9e+20, "600 K": 8e+20, "900 K": 1e+21}, "seebeck_coefficient_at_that_power_factor_microvolt_per_K": {"300 K": 69, "600 K": 125, "900 K": 152}, "with_a_coefficient_of_at_least_100_microvolt_per_K": {"highest_power_factor_over_relaxation_time_1e10_W_per_m_K2_s": {"300 K": 8.8}, "doping_at_that_power_factor_per_cm3": {"300 K": 4e+20}, "seebeck_coefficient_at_that_power_factor_microvolt_per_K": {"300 K": 100}}, "gap_of_these_bands_eV": 1.18}, "structure": {"cell": {"a": 7.704, "b": 6.544, "c": 6.316}, "sites": [["Cu", "4b", 0.2495, 0.1698, 0], ["Hg", "2a", 0, 0.3448, 0.4947], ["Ge", "2a", 0, 0.6776, 0.0033], ["S", "2a", 0, 0.3432, 0.091], ["S", "2a", 0, 0.7088, 0.6479], ["S", "4b", 0.2297, 0.8446, 0.1382]], "relaxed_in": "r²SCAN", "starting_structure": "a calculated one from the Materials Project"}, "ground_state": {"method": "r²SCAN", "program": "dft", "energy_above_hull_meV_per_atom": 1, "magnetic_order": "none"}, "notes_on_the_results": {"notes": ["The bands are r²SCAN's, corrected by a fit to HSE06's own levels at 38 k-points. Near the edges the fit misses a point that is left out of it by about 5 meV, on average.", "The bands have a gap of 1.18 eV, against a gap of 0.34 eV in r²SCAN with spin–orbit coupling.", "Within 0.3 eV of their top, the valence bands have maxima at Γ (one valley) and at Γ (one valley, 0.03 eV lower).", "At 900 K and light doping, the undoped crystal's own electrons and holes shrink the second set's values, which then hang on the gap.", "The undoped values hang on the gap, and the coefficient above all on the assumption that electrons and holes have the same relaxation time. At 900 K they hold only for a perfect crystal, since a real one's defects can outnumber so few carriers. At 300 and 600 K the gap is too wide for the sums to give them.", "The highest power factor is sought among the dopings of 10¹⁷ to 10²¹ per cm³ that give the coefficient the carriers' own sign, and leave the Fermi level within 0.5 eV of the gap. At 300 K its coefficient is under 100 μV/K in size, so the carriers' own conduction of heat would leave a poor thermoelectric."]}, "run_times": {"this_property": ["r²SCAN+SOC single point with band energies, 6 runs (16 atoms, 72 k-points): from 32 s (bands at 8 k-points) to 92 s (bands at 78 k-points) on 16 vCPUs (AMD EPYC), summing to 5.1 min.", "Gaussian-process model of a hybrid's correction to the bands, 3 runs: 1 to 2 s each on 4 vCPUs (Intel Xeon), summing to 4 s.", "HSE06+SOC single point with band energies, 5 runs (16 atoms, 3×3×3 k-mesh, bands at 6 k-points, light settings): 1.9 to 3.6 min each on 32 vCPUs (AMD EPYC), summing to 15 min.", "BoltzTraP2, band interpolation and Boltzmann transport (16 atoms, 18 bands, 120 irreducible k-points): 8 s on 4 vCPUs (Intel Xeon).", "BoltzTraP2, band interpolation and search for valleys (16 atoms, 18 bands, 120 irreducible k-points): 5 s on 4 vCPUs (Intel Xeon).", "Together these used 9.3 vCPU-hours."]}}